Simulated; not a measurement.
{"formula": "MgAu4Bi5", "space_group": "C2/m", "property": "relaxed structure and formation energy", "method": {"name": "r²SCAN+rVV10", "program": "our DFT code"}, "notes": ["The values with spin–orbit coupling rest on a further run, with no atom moved. All the others leave it out. In our tests on six compounds, our DFT code and VASP differed by 0.01 eV per atom on average in the coupling's effect on the formation energy.", "The hull is built from a list of measured and predicted phases of these elements, in the same method. Most of those were relaxed by a learned potential and then loosely by DFT, which in a few left the potential's cell as it was.", "In our tests the cohesive energies of 22 transition metals missed by 0.4 eV per atom on average, and a compound carries its elements' errors in proportion.", "Without spin–orbit coupling, which lowers free atoms of Tl, Pb, Bi and Po, the cohesive energy is too high.", "The states at the Fermi level are averaged over about 0.1 eV.", "A label such as Au1 counts that element's sites, in the structure's order.", "The formation energy is relative to hcp Mg, fcc Au and rhombohedral Bi.", "Our list of phases has no other structure of this formula, so none was compared."], "caution": "Some of these results are doubtful; see the notes after them.", "structure": {"cell": {"a": 17.111, "b": 4.442, "c": 7.345, "beta": 108.74}, "sites": [["Mg", "2a", 0, 0, 0], ["Au", "4i", 0.1567, 0, 0.2659], ["Au", "4i", 0.5101, 0, 0.7838], ["Bi", "2c", 0, 0, 0.5], ["Bi", "4i", 0.3304, 0, -0.0399], ["Bi", "4i", 0.3463, 0, 0.488]], "relaxed_in": "r²SCAN+rVV10", "before_relaxation": {"source": "a calculated one from the Alexandria database", "space_group": "C2/m", "cell": {"a": 16.59, "b": 4.571, "c": 7.215, "beta": 98.77}, "sites": [["Mg", "2a", 0, 0, 0], ["Au", "4i", 0.1688, 0, 0.2192], ["Au", "4i", 0.4982, 0, 0.7824], ["Bi", "2c", 0, 0, 0.5], ["Bi", "4i", 0.3358, 0, 0.0291], ["Bi", "4i", 0.3393, 0, 0.5248]]}}, "values": {"formation_energy_eV_per_atom": -0.035, "energy_above_hull_meV_per_atom": 125, "cohesive_energy_eV_per_atom": 3.02, "band_gap_eV": 0.0, "states_at_fermi_level_per_eV_per_atom": 0.31, "unenhanced_sommerfeld_coefficient_mJ_per_K2_per_mol_of_atoms": 0.72, "density_g_per_cm3": 11.67, "volume_Å3_per_atom": 26.43, "magnetic_order": "none", "formation_energy_with_spin_orbit_eV_per_atom": -0.016, "band_gap_with_spin_orbit_eV": 0.0, "states_at_fermi_level_with_spin_orbit_per_eV_per_atom": 0.25, "dimensions_of_bonding": 3, "is_polar": false, "nearest_neighbours_Å": {"Mg–Au": 2.76, "Au–Bi": 2.77}, "neighbours": {"Mg": "6 Au (2 at 2.76 and 4 at 2.77 Å) [octahedron, angles 73 to 107°]", "Au1": "1 Mg at 2.76 Å, 6 Bi (5 at 2.82 to 3.13 and 1 at 3.62 Å) and 2 Au at 3.54 Å", "Au2": "2 Mg at 2.77 Å, 6 Bi (4 at 2.77 to 3.01 and 2 at 3.63 to 3.70 Å) and 3 Au (1 at 3.30 and 2 at 3.54 Å)", "Bi1": "6 Au (4 at 3.01 and 2 at 3.62 Å) and 4 Bi at 3.42 Å", "Bi2": "3 Au (1 at 2.77 and 2 at 2.82 Å) [trigonal pyramid]", "Bi3": "5 Au (4 at 2.87 to 3.13 and 1 at 3.63 Å) and 3 Bi (2 at 3.42 and 1 at 3.56 Å)"}, "shortest_distances_of_other_pairs_Å": {"Mg–Bi": 3.59}, "lowest_mixture_of_other_formulas": [{"formula": "Mg3Au10", "space_group": "P6_3/m", "share_of_atoms": 0.433, "formation_energy_eV_per_atom": -0.367, "structure_is_by_analogy": true}, {"formula": "Bi", "share_of_atoms": 0.367}, {"formula": "AuBi2", "space_group": "Pa-3", "share_of_atoms": 0.2, "formation_energy_eV_per_atom": -0.003, "structure_is_by_analogy": true}], "energy_above_that_mixture_meV_per_atom": 125}, "notes_on_the_results": {"notes": ["DFT reaches this structure both by itself and after a learned potential has taken the relaxation's first steps. No distortion of lower symmetry was looked for, except any that an order of spins or orbitals brings, so the crystal may be unstable against one.", "The crystal's relaxation moved far from the starting structure.", "No lower state came from starting with parallel spins."], "on_the_method": {"known_error": "On compounds with a large volume per atom in our tests, it missed measured formation enthalpies by 0.06 eV per atom and volumes by 1.7% on average. Its competing phases and elements may have used any of our builds. Put on one zero, their energies agreed within 0.13 meV per atom in nine of ten, but about one magnetic run in fifty ended in another state."}}, "run_times": {"relaxation_and_ground_state": ["The learned potential PET-MAD, first guess at the structure, which DFT may not use (10 atoms): 16 s on 4 vCPUs (AMD EPYC).", "Our DFT code, r²SCAN+rVV10 single point, 3 runs (10 atoms): from 20 s (48 k-points, spin-polarised) to 29 s (135 k-points, light settings) on 4 vCPUs (Intel Xeon), summing to 70 s.", "Our DFT code, r²SCAN+rVV10 single point, 3 runs (10 atoms): from 7 s (135 k-points, spin-polarised, light settings) to 25 s (405 k-points) on 16 vCPUs, summing to 47 s.", "Our DFT code, r²SCAN+rVV10 relaxation, 4 runs (10 atoms): from 9 s (72 k-points, 2 steps) to 33 s (160 k-points, 12 steps) on 16 vCPUs (Intel Xeon), summing to 95 s.", "Our DFT code, r²SCAN+rVV10 single point with band energies (10 atoms, 200 k-points, bands at 241 k-points): 18 s on 16 vCPUs (Intel Xeon).", "Our DFT code, r²SCAN+rVV10 single point with density of states (10 atoms, 80 k-points, 640-point k-mesh for the density of states): 15 s on 16 vCPUs (Intel Xeon).", "Our DFT code, r²SCAN+rVV10+SOC single point with density of states (10 atoms, 80 k-points, 640-point k-mesh for the density of states): 80 s on 16 vCPUs (Intel Xeon).", "Together these used 74 vCPU-minutes."]}}